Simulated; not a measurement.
{"formula": "PdZr2Se6", "space_group": "C2/m", "property": "optical response and colour of a metal", "method": {"name": "r²SCAN+rVV10", "program": "dft", "known_error": "In our tests on 21 metals, its reflectance near 633 nm missed the measured one by 4 percentage points in the median, but by 19 to 28 in copper, TiN and AuAl₂, and in an earlier test by 38 in VN."}, "notes": ["The spectrum is that of independent particles, without local fields or spin–orbit coupling. The free electrons' damping isn't calculated, but taken as 0.1 eV. The transitions between bands are smeared by 0.1 eV, and their lifetimes, which would smooth peaks and dips, are left out.", "A reflectance is a flat surface's at normal incidence, and the colour is that of its mirror reflection in daylight. They and ε are means over polarisations. The film is free-standing and has that mean ε, and the sunlight is AM1.5G. The sphere is far smaller than the wavelength, and a value for a range is a mean over photon energy. The dip is the lowest clear local minimum from 390 to 750 nm, and its place is only rough.", "Local fields would change ε most for light polarised perpendicular to its layers.", "The lowest plasmon is taken as the first energy at which ε₁ rises through zero with an ε₂ under 2, or under 5 if that zero is sharp. The strongest peak of energy loss can lie far higher. Over 8 eV ε₁ often grazes zero, so the plasmon can be many eV wide, and another zero could have counted. Its energy hasn't been tested against measurement."], "structure": {"cell": {"a": 13.202, "b": 3.597, "c": 10.381, "beta": 119.81}, "sites": [["Pd", "2a", 0, 0, 0], ["Zr", "4i", 0.3168, 0, 0.7017], ["Se", "4i", 0.0078, 0, 0.2416], ["Se", "4i", 0.2126, 0, 0.1214], ["Se", "4i", 0.3518, 0, 0.4571]], "relaxed_in": "r²SCAN+rVV10", "starting_structure": "a calculated one from the Alexandria database"}, "values": {"unscreened_plasma_energy_of_free_electrons_eV": 2.29, "least_unscreened_plasma_energy_over_polarisations_eV": 0.37, "polarisation_of_plasmon_and_onset": "in the direction in which the crystal conducts best", "lowest_plasmon_eV": 19.3, "interband_onset_eV": null, "reflectance_percent": {"450 nm": 32, "550 nm": 37, "633 nm": 34, "650 nm": 33}, "permittivity_at_633_nm": {"ε1": 8.3, "ε2": 8.8}, "dip_in_reflectance": {"wavelength_nm": 700, "reflectance_percent": 31}, "interband_ε2": {"0.5 eV": 8.5, "0.75 eV": 7.7, "1 eV": 9.6, "1.25 eV": 9.6, "1.5 eV": 8.2, "2 eV": 8.7, "3 eV": 8.7, "5 eV": 9.3}, "colour_CIELAB": {"L*": 66, "a*": -3, "b*": 5, "C*": 5}, "sunlight_absorbed_by_an_opaque_piece_percent": 63, "daylight_through_a_10_nm_film_percent": 39, "width_of_hyperbolic_range_eV": 0.48, "absorption_of_a_small_sphere_in_water_um2_per_um3": {"400 to 700 nm": 11, "700 to 1350 nm": 7.4}, "mean_interband_ε2_from_800_to_2500_nm": 8.8}, "ground_state": {"method": "r²SCAN+rVV10", "program": "dft", "energy_above_hull_meV_per_atom": 125, "magnetic_order": "none"}, "notes_on_the_results": {"notes": ["The free electrons' plasma energy is 2.29 eV (3.4 along b, 2.0 nearly perpendicular to the ab plane and 0.4 at 9° from a). The plasmon is given for light polarised in the direction in which the crystal conducts best. That polarisation's ε₁ first rises through zero at 1.21 eV, but with an ε₂ of 8.1 that is too damped to count as a plasmon. The lowest zero that is sharp, or has little loss, is the plasmon at 19.30 eV.", "Up to 8 eV, the mean ε₂ of the transitions between bands has local peaks of 10 at 1.1 eV, 11 at 2.3 eV, 11 at 3.2 eV and 9.3 at 5.0 eV. For light polarised in the direction in which the crystal conducts best, the ε₂ of the transitions between bands is already over 1 at 0.3 eV, the lowest energy that is looked at, so no onset is given. A clear window, in which it stays under 1 just above the plasmon, is looked for only where the plasmon lies under 5 eV.", "At 633 nm, by axis, ε is 5.5 + 15i at 5° from c, 7.1 + 3.4i along b and 12 + 7.7i nearly perpendicular to the bc plane. Depending on the polarisation, the reflectance runs from 24 to 49%, a contrast of 25 points.", "Between 0.5 and 5 eV, a small sphere of it in water absorbs with its most prominent peak at 3.88 eV, where its cross-section for each volume is 36 μm² per μm³ and ε is −2.6 + 5.4i for the polarisation that absorbs most. By 5 eV that cross-section has risen further, to 44. The sphere's plasmon needs ε₁ near −3.5 and a small ε₂.", "From 0.3 eV, the lowest energy that is looked at, to 0.78 eV the crystal is hyperbolic: ε₁ is negative for one polarisation and positive for another, and in both larger in size than ε₂. The loss matters least at 0.44 eV, where ε is −57 + 25i along b and 17 + 7.5i at 29° from a. Its upper end is set by the negative ε₁, and just beyond it ε is −8.6 + 8.8i along b."]}, "run_times": {"this_property": ["r²SCAN+rVV10 single point with independent-particle optics (9 atoms, 288 k-points, 145 bands, k·p interpolation between the k-points): 73 s on 16 vCPUs (AMD EPYC)."]}}